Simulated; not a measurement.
{"formula": "Zr5AgSb3", "space_group": "P6_3/mcm", "property": "thermal expansion", "method": {"name": "the quasi-harmonic approximation to first order (Grüneisen's relation), by finite displacements in r²SCAN", "program": "The DFT code for the forces and stresses, with our own scripts for the phonons and their sums", "known_error": "In our test of r²SCAN on 24 metals, mostly elements, the mean coefficient near 300 K was typically 10% from the measured one, and nine in ten were within 27%, while along an axis r²SCAN and PBEsol differed by up to 7 × 10⁻⁶/K in seven metals, and by 17 in a layered one."}, "notes": ["The phonons are frozen waves at one special wavevector, in a supercell of 36 atoms, with the crystal pulled and pushed by up to 0.8%.", "The modes and the stiffness are kept as at 0 K, so above 300 K a real crystal's coefficient usually rises further than these do.", "The full quasi-harmonic approximation, which lets the crystal soften as it swells, is no surer than the first order. Here the full approximation takes each frequency as a straight line in the strain. In our test on seven cubic crystals, a fifth to a third of its rise over the first-order value came from that simplification.", "In our test, a finer set of wavevectors typically moved the Grüneisen parameter of a group of modes by under 0.1, but by up to 0.4, and its mean frequency by up to 6%.", "The listed modes are at the volume of 0 K, and their Grüneisen parameters are for pressure from all sides. A single mode's is less sure than a group's, above all at a low frequency.", "In a metal the axes are much less sure than their mean.", "Left out are defects, melting and other changes of phase, and any anharmonicity beyond the modes' shift with strain.", "A mean coefficient is over the directions, and at one temperature unless a range is named. The bulk moduli are Reuss's bound. Those at 0 and 300 K are the static lattice's at those temperatures' volumes, so they have only the softening that comes from swelling. The modes are grouped by frequency, and their Grüneisen parameters are weighted by heat capacity. Those, the thermal pressures and any compliances are at the volume of 0 K with zero-point motion, and the mean coefficient is the thermal pressure over three times the modulus there.", "The values leave out spin–orbit coupling."], "values": {"mean_linear_expansion_at_300_K_1e-6_per_K": 9.8, "expansion_by_axis_at_300_K_1e-6_per_K": {"a": 8.3, "b": 8.3, "c": 12.7}, "thermal_pressure_by_axis_at_300_K_MPa_per_K": {"a": 3.2, "b": 3.2, "c": 4.0}, "compliances_at_0_K_per_TPa": {"S11 + S12": 3.74, "S13": -0.97, "S33": 4.78}, "mean_linear_expansion_by_temperature_1e-6_per_K": {"100 K": 7.1, "200 K": 9.2, "300 K": 9.8, "400 K": 10.0, "500 K": 10.1, "700 K": 10.2, "1000 K": 10.4, "1300 K": 10.5}, "mean_linear_expansion_from_300_to_1000_K_1e-6_per_K": 10.2, "fully_quasi_harmonic_expansion_at_300_K_1e-6_per_K": 10.3, "electrons_part_of_expansion_1e-6_per_K": 0.1, "mean_gruneisen_parameter_at_300_K": 1.86, "mean_frequency_by_third_of_the_modes_cm-1": {"lowest": 93, "middle": 145, "highest": 190}, "gruneisen_parameter_by_third_of_the_modes": {"lowest": 1.7, "middle": 2.0, "highest": 1.9}, "part_of_mean_expansion_by_third_of_the_modes_1e-6_per_K": {"lowest": 3.0, "middle": 3.5, "highest": 3.2}, "thermal_pressure_at_300_K_MPa_per_K": 3.5, "zero_point_swelling_percent_of_volume": 0.31, "volume_at_300_K_Å3_per_atom": 21.66, "density_at_300_K_g_per_cm3": 7.92, "static_bulk_modulus_GPa": 120, "bulk_modulus_at_0_K_GPa": 119, "bulk_modulus_at_300_K_GPa": 116, "heat_capacity_at_constant_pressure_at_300_K_J_per_K_mol_atoms": 24.7, "specific_heat_at_300_K_J_per_g_K": 0.239, "electrons_part_of_heat_capacity_J_per_K_mol_atoms": 0.4, "calculated_wavevectors": [{"at": "A", "modes_as_cm-1_and_gruneisen_parameter": [[67, 1.8], [67, 1.8], [67, 1.8], [67, 1.8], [87, 1.5], [87, 1.5], [93, 1.6], [93, 1.6], [93, 1.6], [93, 1.6], [101, 1.7], [101, 1.7], [105, 2.2], [105, 2.2], [112, 1.6], [112, 1.6], [112, 1.6], [112, 1.6], [124, 2.0], [124, 2.0], [124, 2.0], [124, 2.0], [126, 1.9], [126, 1.9], [148, 2.1], [148, 2.1], [148, 2.1], [148, 2.1], [149, 2.1], [149, 2.1], [157, 2.0], [157, 2.0], [157, 2.0], [157, 2.0], [169, 1.8], [169, 1.8], [178, 1.97], [178, 1.97], [178, 1.97], [178, 1.97], [180, 1.98], [180, 1.98], [180, 1.98], [180, 1.98], [190, 1.64], [190, 1.64], [198, 1.92], [198, 1.92], [198, 1.92], [198, 1.92], [199, 1.95], [199, 1.95], [208, 1.97], [208, 1.97]]}]}, "structure": {"cell": {"a": 8.707, "c": 5.882}, "sites": [["Zr", "4d", "1/3", "2/3", 0], ["Zr", "6g", 0.2789, 0, 0.25], ["Ag", "2b", 0, 0, 0], ["Sb", "6g", 0.6201, 0, 0.25]], "relaxed_in": "r²SCAN", "starting_structure": "a calculated one from the Materials Project"}, "ground_state": {"method": "r²SCAN", "program": "dft", "energy_above_hull_meV_per_atom": 0, "magnetic_order": "none"}, "notes_on_the_results": {"notes": ["The wavevectors were chosen by the learned potentials PET-OMAD and PET-MAD, which give 6.3 and 8.7 × 10⁻⁶/K for the mean coefficient at 300 K, on structures that the potentials relaxed and DFT didn't. To judge by them, this set may miss the mean coefficient by 0.1 × 10⁻⁶/K, and an axis by 1.4.", "No mode at these wavevectors has a negative Grüneisen parameter.", "In DFT the crystal has no imaginary mode at the wavevectors that were calculated for these numbers, near the volume that zero-point motion gives it. The electrons are smeared by 0.25 eV, which can hide an instability that comes from states near the Fermi level. The crystal is stable throughout the zone in the learned potentials PET-OMAD, PET-MAD and PET-OMat, on structures that the potentials relaxed and DFT didn't.", "A separate calculation of its harmonic spectrum, by frozen waves, found no imaginary mode at its own wavevectors."]}, "run_times": {"this_property": ["The learned potential PET-OMAD, relaxation, and quasi-harmonic phonons in supercells (18-atom unit cell): 1.9 min on 4 vCPUs (Intel Xeon).", "The learned potential PET-MAD, relaxation, and quasi-harmonic phonons in supercells (18-atom unit cell): 2.3 min on 4 vCPUs (Intel Xeon).", "The learned potential PET-OMat, relaxation, and quasi-harmonic phonons in supercells (18-atom unit cell): 1.7 min on 4 vCPUs (Intel Xeon).", "r²SCAN single point, 14 runs (18 atoms, 175 k-points): 34 to 42 s each on 4 vCPUs (AMD EPYC), summing to 8.9 min.", "r²SCAN single point, 12 runs (36 atoms, 48 k-points): 49 to 72 s each on 16 vCPUs (AMD EPYC), summing to 13 min.", "Together these used 4.4 vCPU-hours."]}}